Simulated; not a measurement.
{"series": "A free film of rutile (P4₂/mnm) TiO2 with (101) faces, at its crystal's own lattice, bare", "what_changes": "the thickness", "about": "These values are gathered from the members' own records, and the series may have further members that aren't given here. A pair of members is compared in the methods that have both. The methods disagree on it if two put it in opposite orders, each by more than any stated margin, and it's otherwise too close to tell if one is within that margin. Signs are counted likewise. A percentage is null where the mean size is within the margin. Agreement between methods doesn't show that they're right.", "quantities": [{"quantity": "the mean surface energy of its two faces, in J/m²", "methods_and_checks": ["Single points, in VASP unless another code is named, on r²SCAN+rVV10 structures that the learned potential PET-MAD searched, at 0 K with static nuclei. One-shot HSE06 is HSE06's energy and levels on r²SCAN+rVV10's orbitals, without self-consistency. r²SCAN+rVV10's bare surface energies, as means over Wulff shapes, against 17 measured on oxides, nearly all by calorimetry on powders: 28% off on average (our mark is 25%), and 7 are too large in size; the changes between them are 79% off (mark 50%), and 37 of 49 go the right way. This missed our marks. The measurements disagree too: monoclinic ZrO2 has 3.45 J/m² by its heat of solution (Radha et al., 2009), and 1.93 by that of adsorbing water (Drazin and Castro, 2015). r²SCAN+rVV10's shifts of the outer atoms, against 18 from diffraction on TiO2, Al2O3, MgO and ZnO: 64% off on average (our mark is 40%), and 12 are too large in size; 16 of 18 have the right sign. This missed our marks. A search with twice the effort, from another seed, found a lower form, by over 0.02 J/m², in 0 of 40 bare films that keep their phase. The largest gain was 0.00 J/m², or 0% of their mean surface energy. The records give the forms so found, but a film with no such start may have missed as much."], "members": [{"member": "2 layers", "note": "A film that we count as having left this phase is 0.14 J/m² lower in r²SCAN+rVV10. Any faces with which it leaves its phase are passed over, so its faces needn't be those that it has at other thicknesses.", "r²SCAN+rVV10": 1.306, "r²SCAN": 1.1, "PBEsol": 0.993, "LDA": 1.227, "one-shot HSE06": 0.958, "HSE06": 0.969}, {"member": "3 layers", "r²SCAN+rVV10": 1.595, "r²SCAN": 1.383, "PBEsol": 1.27, "LDA": 1.495, "one-shot HSE06": 1.271, "HSE06": 1.278}, {"member": "4 layers", "r²SCAN+rVV10": 1.434, "r²SCAN": 1.213, "PBEsol": 1.103, "LDA": 1.338, "one-shot HSE06": 1.077, "HSE06": 1.089}, {"member": "5 layers", "r²SCAN+rVV10": 1.509, "r²SCAN": 1.288, "PBEsol": 1.176, "LDA": 1.407, "one-shot HSE06": 1.16, "HSE06": 1.17}, {"member": "6 layers", "r²SCAN+rVV10": 1.463, "r²SCAN": 1.239, "PBEsol": 1.128, "LDA": 1.364, "one-shot HSE06": 1.104, "HSE06": 1.116}, {"member": "7 layers", "r²SCAN+rVV10": 1.487, "r²SCAN": 1.264, "PBEsol": 1.153, "LDA": 1.387, "one-shot HSE06": 1.133}, {"member": "10 layers", "r²SCAN+rVV10": 1.474, "r²SCAN": 1.249, "PBEsol": 1.139, "LDA": 1.374, "one-shot HSE06": 1.112}], "agreement": {"margin": 0.02, "all methods": {"on_each_member's_sign": {"agree": 7, "disagree": 0}, "on_each_pair's_order": {"agree": 18, "disagree": 0, "too_close_to_tell": 3}}, "r²SCAN against r²SCAN+rVV10": {"on_each_member's_sign": {"agree": 7, "disagree": 0}, "on_each_pair's_order": {"agree": 19, "disagree": 0, "too_close_to_tell": 2}, "mean_difference": -0.219, "mean_absolute_difference_as_percent_of_the_mean_size": 14.9, "mean_absolute_difference_in_changes_between_members_as_percent_of_their_mean_size": 8.0}, "PBEsol against r²SCAN+rVV10": {"on_each_member's_sign": {"agree": 7, "disagree": 0}, "on_each_pair's_order": {"agree": 19, "disagree": 0, "too_close_to_tell": 2}, "mean_difference": -0.329, "mean_absolute_difference_as_percent_of_the_mean_size": 22.5, "mean_absolute_difference_in_changes_between_members_as_percent_of_their_mean_size": 8.5}, "LDA against r²SCAN+rVV10": {"on_each_member's_sign": {"agree": 7, "disagree": 0}, "on_each_pair's_order": {"agree": 18, "disagree": 0, "too_close_to_tell": 3}, "mean_difference": -0.0966, "mean_absolute_difference_as_percent_of_the_mean_size": 6.6, "mean_absolute_difference_in_changes_between_members_as_percent_of_their_mean_size": 7.5}, "one-shot HSE06 against r²SCAN+rVV10": {"on_each_member's_sign": {"agree": 7, "disagree": 0}, "on_each_pair's_order": {"agree": 19, "disagree": 0, "too_close_to_tell": 2}, "mean_difference": -0.35, "mean_absolute_difference_as_percent_of_the_mean_size": 23.9, "mean_absolute_difference_in_changes_between_members_as_percent_of_their_mean_size": 13.8}, "HSE06 against r²SCAN+rVV10": {"on_each_member's_sign": {"agree": 5, "disagree": 0}, "on_each_pair's_order": {"agree": 10, "disagree": 0}, "mean_difference": -0.337, "mean_absolute_difference_as_percent_of_the_mean_size": 23.1, "mean_absolute_difference_in_changes_between_members_as_percent_of_their_mean_size": 10.4}}}, {"quantity": "the film's energy over the compound's usual crystal, in meV per cation", "methods_and_checks": ["Single points, in VASP unless another code is named, on r²SCAN+rVV10 structures that the learned potential PET-MAD searched, at 0 K with static nuclei. One-shot HSE06 is HSE06's energy and levels on r²SCAN+rVV10's orbitals, without self-consistency. r²SCAN+rVV10's bare surface energies, as means over Wulff shapes, against 17 measured on oxides, nearly all by calorimetry on powders: 28% off on average (our mark is 25%), and 7 are too large in size; the changes between them are 79% off (mark 50%), and 37 of 49 go the right way. This missed our marks. The measurements disagree too: monoclinic ZrO2 has 3.45 J/m² by its heat of solution (Radha et al., 2009), and 1.93 by that of adsorbing water (Drazin and Castro, 2015). r²SCAN+rVV10's shifts of the outer atoms, against 18 from diffraction on TiO2, Al2O3, MgO and ZnO: 64% off on average (our mark is 40%), and 12 are too large in size; 16 of 18 have the right sign. This missed our marks. A search with twice the effort, from another seed, found a lower form, by over 0.02 J/m², in 0 of 40 bare films that keep their phase. The largest gain was 0.00 J/m², or 0% of their mean surface energy. The records give the forms so found, but a film with no such start may have missed as much."], "members": [{"member": "2 layers", "note": "A film that we count as having left this phase is 0.14 J/m² lower in r²SCAN+rVV10. Any faces with which it leaves its phase are passed over, so its faces needn't be those that it has at other thicknesses.", "r²SCAN+rVV10": 1018.3, "r²SCAN": 857.6, "PBEsol": 774.4, "LDA": 956.8, "one-shot HSE06": 747.0, "HSE06": 755.5}, {"member": "3 layers", "r²SCAN+rVV10": 829.3, "r²SCAN": 719.1, "PBEsol": 660.5, "LDA": 777.0, "one-shot HSE06": 660.7, "HSE06": 664.4}, {"member": "4 layers", "r²SCAN+rVV10": 559.2, "r²SCAN": 473.0, "PBEsol": 429.9, "LDA": 521.9, "one-shot HSE06": 420.0, "HSE06": 424.8}, {"member": "5 layers", "r²SCAN+rVV10": 470.7, "r²SCAN": 401.6, "PBEsol": 366.9, "LDA": 438.9, "one-shot HSE06": 361.9, "HSE06": 365.0}, {"member": "6 layers", "r²SCAN+rVV10": 380.2, "r²SCAN": 322.0, "PBEsol": 293.3, "LDA": 354.5, "one-shot HSE06": 287.0, "HSE06": 290.2}, {"member": "7 layers", "r²SCAN+rVV10": 331.4, "r²SCAN": 281.6, "PBEsol": 256.9, "LDA": 309.1, "one-shot HSE06": 252.5}, {"member": "10 layers", "r²SCAN+rVV10": 229.9, "r²SCAN": 194.8, "PBEsol": 177.6, "LDA": 214.3, "one-shot HSE06": 173.5}], "agreement": {"margin": 3.0, "all methods": {"on_each_member's_sign": {"agree": 7, "disagree": 0}, "on_each_pair's_order": {"agree": 21, "disagree": 0}}, "r²SCAN against r²SCAN+rVV10": {"on_each_member's_sign": {"agree": 7, "disagree": 0}, "on_each_pair's_order": {"agree": 21, "disagree": 0}, "mean_difference": -81.3, "mean_absolute_difference_as_percent_of_the_mean_size": 14.9, "mean_absolute_difference_in_changes_between_members_as_percent_of_their_mean_size": 14.8}, "PBEsol against r²SCAN+rVV10": {"on_each_member's_sign": {"agree": 7, "disagree": 0}, "on_each_pair's_order": {"agree": 21, "disagree": 0}, "mean_difference": -123.0, "mean_absolute_difference_as_percent_of_the_mean_size": 22.5, "mean_absolute_difference_in_changes_between_members_as_percent_of_their_mean_size": 22.8}, "LDA against r²SCAN+rVV10": {"on_each_member's_sign": {"agree": 7, "disagree": 0}, "on_each_pair's_order": {"agree": 21, "disagree": 0}, "mean_difference": -35.2, "mean_absolute_difference_as_percent_of_the_mean_size": 6.5, "mean_absolute_difference_in_changes_between_members_as_percent_of_their_mean_size": 5.9}, "one-shot HSE06 against r²SCAN+rVV10": {"on_each_member's_sign": {"agree": 7, "disagree": 0}, "on_each_pair's_order": {"agree": 21, "disagree": 0}, "mean_difference": -131.0, "mean_absolute_difference_as_percent_of_the_mean_size": 24.0, "mean_absolute_difference_in_changes_between_members_as_percent_of_their_mean_size": 24.6}, "HSE06 against r²SCAN+rVV10": {"on_each_member's_sign": {"agree": 5, "disagree": 0}, "on_each_pair's_order": {"agree": 10, "disagree": 0}, "mean_difference": -152.0, "mean_absolute_difference_as_percent_of_the_mean_size": 23.3, "mean_absolute_difference_in_changes_between_members_as_percent_of_their_mean_size": 24.8}}}, {"quantity": "the film's gap, in eV", "methods_and_checks": ["Single points, in VASP unless another code is named, on r²SCAN+rVV10 structures that the learned potential PET-MAD searched, at 0 K with static nuclei. One-shot HSE06 is HSE06's energy and levels on r²SCAN+rVV10's orbitals, without self-consistency. The crystals' ionisation energies in HSE06, one-shot or self-consistent, against 9 from photoemission on oxides and GaN: 7% off on average (our mark is 10%), and 3 are too large in size; the changes between them are 71% off (mark 50%), and 24 of 27 go the right way. This missed our marks. A search with twice the effort, from another seed, found a lower form, by over 0.02 J/m², in 0 of 40 bare films that keep their phase. The largest gain was 0.00 J/m², or 0% of their mean surface energy. The records give the forms so found, but a film with no such start may have missed as much. One-shot gaps are wider than self-consistent ones by 10% in TiO2, 32% in CeO2, and within 5% of them in our other compounds that had both."], "members": [{"member": "2 layers", "note": "A film that we count as having left this phase is 0.14 J/m² lower in r²SCAN+rVV10. Any faces with which it leaves its phase are passed over, so its faces needn't be those that it has at other thicknesses.", "r²SCAN+rVV10": 2.86, "one-shot HSE06": 4.44, "HSE06": 4.05}, {"member": "3 layers", "r²SCAN+rVV10": 2.29, "one-shot HSE06": 3.93, "HSE06": 3.49}, {"member": "4 layers", "r²SCAN+rVV10": 2.51, "one-shot HSE06": 4.14, "HSE06": 3.72}, {"member": "5 layers", "r²SCAN+rVV10": 2.37, "one-shot HSE06": 3.98, "HSE06": 3.55}, {"member": "6 layers", "r²SCAN+rVV10": 2.4, "one-shot HSE06": 4.0, "HSE06": 3.59}, {"member": "7 layers", "r²SCAN+rVV10": 2.33, "one-shot HSE06": 3.93}, {"member": "10 layers", "r²SCAN+rVV10": 2.31, "one-shot HSE06": 3.91}], "agreement": {"margin": 0.05, "all methods": {"on_each_member's_sign": {"agree": 7, "disagree": 0}, "on_each_pair's_order": {"agree": 15, "disagree": 0, "too_close_to_tell": 6}}, "one-shot HSE06 against r²SCAN+rVV10": {"on_each_member's_sign": {"agree": 7, "disagree": 0}, "on_each_pair's_order": {"agree": 15, "disagree": 0, "too_close_to_tell": 6}, "mean_difference": 1.61, "mean_absolute_difference_as_percent_of_the_mean_size": 66.0, "mean_absolute_difference_in_changes_between_members_as_percent_of_their_mean_size": 11.5}, "HSE06 against r²SCAN+rVV10": {"on_each_member's_sign": {"agree": 5, "disagree": 0}, "on_each_pair's_order": {"agree": 9, "disagree": 0, "too_close_to_tell": 1}, "mean_difference": 1.19, "mean_absolute_difference_as_percent_of_the_mean_size": 48.0, "mean_absolute_difference_in_changes_between_members_as_percent_of_their_mean_size": 5.5}}}, {"quantity": "the crystal's ionisation energy through the film's faces, as their mean, in eV", "methods_and_checks": ["Single points, in VASP unless another code is named, on r²SCAN+rVV10 structures that the learned potential PET-MAD searched, at 0 K with static nuclei. One-shot HSE06 is HSE06's energy and levels on r²SCAN+rVV10's orbitals, without self-consistency. The crystals' ionisation energies in HSE06, one-shot or self-consistent, against 9 from photoemission on oxides and GaN: 7% off on average (our mark is 10%), and 3 are too large in size; the changes between them are 71% off (mark 50%), and 24 of 27 go the right way. This missed our marks. A search with twice the effort, from another seed, found a lower form, by over 0.02 J/m², in 0 of 40 bare films that keep their phase. The largest gain was 0.00 J/m², or 0% of their mean surface energy. The records give the forms so found, but a film with no such start may have missed as much. One-shot gaps are wider than self-consistent ones by 10% in TiO2, 32% in CeO2, and within 5% of them in our other compounds that had both."], "members": [{"member": "2 layers", "note": "A film that we count as having left this phase is 0.14 J/m² lower in r²SCAN+rVV10. Any faces with which it leaves its phase are passed over, so its faces needn't be those that it has at other thicknesses.", "r²SCAN+rVV10": 6.55, "one-shot HSE06": 7.23, "HSE06": 7.2}, {"member": "3 layers", "r²SCAN+rVV10": 6.88, "one-shot HSE06": 7.56, "HSE06": 7.6}, {"member": "4 layers", "r²SCAN+rVV10": 6.89, "one-shot HSE06": 7.57, "HSE06": 7.59}, {"member": "5 layers", "r²SCAN+rVV10": 6.79, "one-shot HSE06": 7.48, "HSE06": 7.49}, {"member": "6 layers", "r²SCAN+rVV10": 6.89, "one-shot HSE06": 7.58, "HSE06": 7.6}, {"member": "7 layers", "r²SCAN+rVV10": 6.88, "one-shot HSE06": 7.57}, {"member": "10 layers", "r²SCAN+rVV10": 6.9, "one-shot HSE06": 7.59}], "agreement": {"margin": 0.05, "all methods": {"on_each_member's_sign": {"agree": 7, "disagree": 0}, "on_each_pair's_order": {"agree": 11, "disagree": 0, "too_close_to_tell": 10}}, "one-shot HSE06 against r²SCAN+rVV10": {"on_each_member's_sign": {"agree": 7, "disagree": 0}, "on_each_pair's_order": {"agree": 11, "disagree": 0, "too_close_to_tell": 10}, "mean_difference": 0.686, "mean_absolute_difference_as_percent_of_the_mean_size": 10.0, "mean_absolute_difference_in_changes_between_members_as_percent_of_their_mean_size": 4.8}, "HSE06 against r²SCAN+rVV10": {"on_each_member's_sign": {"agree": 5, "disagree": 0}, "on_each_pair's_order": {"agree": 7, "disagree": 0, "too_close_to_tell": 3}, "mean_difference": 0.696, "mean_absolute_difference_as_percent_of_the_mean_size": 10.2, "mean_absolute_difference_in_changes_between_members_as_percent_of_their_mean_size": 19.2}}}, {"quantity": "the mean surface stress, in N/m", "methods_and_checks": ["Single points, in VASP unless another code is named, on r²SCAN+rVV10 structures that the learned potential PET-MAD searched, at 0 K with static nuclei. One-shot HSE06 is HSE06's energy and levels on r²SCAN+rVV10's orbitals, without self-consistency. It hasn't been checked against measurements. A search with twice the effort, from another seed, found a lower form, by over 0.02 J/m², in 0 of 40 bare films that keep their phase. The largest gain was 0.00 J/m², or 0% of their mean surface energy. The records give the forms so found, but a film with no such start may have missed as much."], "members": [{"member": "2 layers", "note": "A film that we count as having left this phase is 0.14 J/m² lower in r²SCAN+rVV10. Any faces with which it leaves its phase are passed over, so its faces needn't be those that it has at other thicknesses.", "r²SCAN+rVV10": 0.02}, {"member": "3 layers", "r²SCAN+rVV10": 0.7}, {"member": "4 layers", "r²SCAN+rVV10": 0.25}, {"member": "5 layers", "r²SCAN+rVV10": 0.35}, {"member": "6 layers", "r²SCAN+rVV10": 0.25}, {"member": "7 layers", "r²SCAN+rVV10": 0.39}, {"member": "10 layers", "r²SCAN+rVV10": 0.31}]}]}